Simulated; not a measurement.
{"formula": "Sc2TiCo2", "space_group": "C2/c", "property": "electric field gradients and quadrupole couplings", "method": {"name": "r²SCAN", "program": "dft", "known_error": "In our tests on 74 crystals, none a known magnet or with a U, 83 quadrupole couplings lay typically 10% from the measured ones, but small ones can be far off, and in four salts with nearly degenerate d orbitals Fe's Mössbauer splittings were mostly 1.6 to 3 times too large."}, "notes": ["The gradients are for atoms at rest. Vzz is the tensor's principal value of largest size. A coupling is the size of eQVzz/h, for the isotope's tabulated quadrupole moment Q (Stone, IAEA, INDC(NDS)-0833, 2021).", "The gradients are those of the magnetic state, whose order, uneven filling of the orbitals or slight distortion can give a site a gradient or an asymmetry that the structure's symmetry forbids. Where it makes a site's atoms differ, the largest is given. An NQR line leaves out the hyperfine field of that order, which would split it.", "The remaining notes are on the crystal's structure and ground state.", "r²SCAN puts the magnetic metals Cr, Fe and Co too low in energy beside many of their compounds, so one that has been made can seem unstable, most of all where that element is among its competing phases."], "caution": "Some of these results are doubtful; see the notes after them.", "values": {"sites": {"Sc": {"Vzz_1e21_V_per_m2": 2.56, "asymmetry": 0.81, "Vzz_axis": "at 74° to its shortest bond (to Co)", "isotope": "45Sc", "quadrupole_coupling_size_MHz": 13.6, "highest_NQR_line_MHz": 2.71}, "Ti": {"Vzz_1e21_V_per_m2": -3.83, "asymmetry": 0.68, "isotope": "49Ti", "quadrupole_coupling_size_MHz": 22.9, "highest_NQR_line_MHz": 4.67}, "Co": {"Vzz_1e21_V_per_m2": -1.76, "asymmetry": 0.18, "isotope": "59Co", "quadrupole_coupling_size_MHz": 17.9, "highest_NQR_line_MHz": 3.83}}}, "structure": {"cell": {"a": 9.123, "b": 5.215, "c": 7.107, "beta": 102.73}, "sites": [["Sc", "8f", 0.1468, 0.136, 0.1458], ["Ti", "4e", 0, 0.6106, 0.25], ["Co", "8f", 0.1407, 0.3519, 0.4995]], "relaxed_in": "r²SCAN", "starting_structure": "a calculated one from the Alexandria database"}, "ground_state": {"method": "r²SCAN", "program": "dft", "energy_above_hull_meV_per_atom": 120, "magnetic_order": "antiferromagnetic", "kind_of_order_is_decided_in_this_method": false}, "notes_on_the_results": {"notes": ["At Ti and Co, a coarser mesh of k-points may change the gradient by up to a quarter, or by 0.04 × 10²¹ V/m² where it is small.", "Where the asymmetry is near 1, Vzz's sign and axis say little.", "The remaining notes are on the crystal's structure and ground state.", "The magnetic order is undecided, since the lowest states are too close to rank with confidence. DFT often gives a metal weak moments that the real one lacks, so this one's may not be real."]}, "run_times": {"this_property": ["r²SCAN single point with electric field gradients, 2 runs (10 atoms, spin-polarised): 7.8 min (1,152 k-points) and 13 min (2,400 k-points) on 16 vCPUs (AMD EPYC)."]}}